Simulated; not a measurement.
{"material": "CrSi on AlGaSb₂(001)", "family": "semiconductors under one contact", "design": {"semiconductor": "AlGaSb2", "face": "(001)", "contact": "CrSi"}, "name": "CrSi on AlGaSb₂(001)", "semiconductor": "AlGaSb2", "semiconductor_face": "(001)", "contact": "CrSi", "contact_structure": "FeSi type", "contact_space_group": "P2_13", "spin": "collinear, started from parallel moments", "terminating_element": null, "segregated_element": null, "method": "Periodic cells of alternating semiconductor and contact, each with two interfaces and its own orientation of the contact, which takes the strain. The learned potential PET-MAD chose each cell's endings and arrangement. Our DFT code then relaxed all but the semiconductor's middle in r²SCAN (PAW, 480 eV). A barrier joins r²SCAN's Fermi level to the bulk's HSE06 band edges through the electrostatic potential in that middle, with spin–orbit coupling in the valence edge. It and the interface energy are means of the cell's two interfaces. The interface energy is against the bulk semiconductor and the strained contact, whose strain energy is r²SCAN's, at the chemical potentials given, which are in the middle of any range that is left free, and against the pure element for any added atoms. What any stress in that crystal adds to their difference is taken out. The comparison with measurements doesn't test that strain energy. The interface energy with no reservoir has each cell at the potentials that favour it least, of those that the two crystals allow with the difference between the two mixed elements held as given. A relaxation has settled once its forces are under 0.12 eV/Å and the next step promises under 0.03 eV, or once they are under 0.35 eV/Å and two steps have gained under 0.03 eV.", "check_against_measurements": {"summary": "The calculated electron barriers were compared with 84 published values, for cleanly laid metals and a few silicides on 16 semiconductors, and their difference between two semiconductors under one contact was 0.42 eV off (root mean square), or 0.38 eV without two partly finished cases. Diamond, SiC, GaN and ZnO were then set aside, as their barriers had been 0.6 to 1.2 eV off in separate checks of changing the contact, and on the other eleven it was 0.30 eV off, against 0.58 eV for predicting none, with barriers that were 0.16 eV too low on average, and nearly 0.4 eV on ZnS, ZnTe and CdTe. The difference between two contacts on one III–V crystal was worse than predicting none, and so was that between two nitrides or other such compounds on Si or Ge. On Ge, counting a later comparison, six of the seven contacts that were calculated under 0.35 eV measure 0.49 to 0.60. The ordered alloys, InAs, GaSb, AlSb, AlP, BP, BAs, BeTe, CdSe, the polar faces of CdS, compound contacts on any of these but Si and Ge, hole barriers, interface energies and the effect of changing the face are unchecked.", "properties": {"electron barrier": {"bar": "missed, with an error in a change of 0.42 eV, against a bar of 0.40 and 1.50 for predicting no change, once two partly finished cases are counted", "least_change_taken_as_resolved": "0.45 eV"}}, "failed": {"a barrier's change between two contacts on one III–V crystal": "an error in a change of 0.22 eV, against a bar of 0.40 and 0.17 for predicting no change", "a barrier's change between two nitrides or other such compounds on Si or Ge": "an error in a change of 0.36 eV, against a bar of 0.40 and 0.26 for predicting no change"}}, "notes": ["with one cell, the barrier is that of the arrangement found, and another search could give a different one", "every interface is clean and at 0 K; the search lets the outer 3 to 4 Å of each crystal mix, which for a reactive metal can take up most or all of the contact, as that may be only 11 Å thick", "the search is short and can miss the lowest arrangement, and the barriers have no image lowering or band bending", "the k-mesh is shifted to leave out the zone's centre, so states at a band's very edge aren't sampled; a negative barrier means that the Fermi level lies in the band, and its size is rough", "VASP supplied the band edges' small steps from the k-mesh to the true extrema, and the spin–orbit shift", "the two mixed elements' chemical potentials differ as the energies of formation of AlSb and GaSb do, or as nearly as the contact allows", "AlGaSb₂ is an ordered crystal, which stands for the alloy with equal parts", "a parent compound's calculated gap is 0.2 to 0.4 eV too narrow, so this crystal's is probably narrower than the real alloy's"], "caution": "Some of these results are doubtful; see the notes after them.", "electron_barrier_eV": 0.16, "hole_barrier_eV": 0.69, "hse06_band_gap_eV": 0.85, "interface_energy_J_per_m2": 1.38, "interface_energy_with_no_reservoir_J_per_m2": 1.53, "values_are": "means over the cells", "cells_without_a_result": 0, "barrier_standard_error_eV": 0.14, "barrier_standard_error_is": "from the 0.14 eV by which such a contact's cells usually scatter", "chemical_potentials_against_the_elements_eV": {"Al": -0.3, "Ga": -0.23, "Sb": -0.23, "Cr": -0.29, "Si": -0.29}, "cells": [{"contact_face": "(100)", "contact_strains_percent": [-5.1, -5.1], "area_angstrom2": 38.0, "formula": "Al11Cr28Ga8Sb16Si28", "electron_barrier_eV": 0.16, "hole_barrier_eV": 0.69, "interface_energy_J_per_m2": 1.38, "rough_electron_barriers_at_the_semiconductors_upper_and_lower_faces_from_the_field_in_its_middle_eV": [0.27, 0.05], "k_mesh": [4, 4, 1], "largest_force_eV_per_angstrom": 0.111, "relaxation_settled": true, "thickest_mixed_layer_angstrom": 0.0, "contact_atoms": 56, "contact_atoms_over_3.6_angstrom_from_the_semiconductors": 40, "structure_from_the_learned_potential": {"lattice_angstrom": [[4.358, 4.358, 0.0], [-4.358, 4.358, 0.0], [0.075, 2.654, 42.488]], "species": ["Si", "Si", "Cr", "Cr", "Cr", "Cr", "Si", "Si", "Cr", "Cr", "Si", "Si", "Al", "Al", "Sb", "Sb", "Ga", "Ga", "Sb", "Sb", "Al", "Al", "Sb", "Sb", "Ga", "Ga", "Sb", "Sb", "Al", "Al", "Sb", "Sb", "Ga", "Ga", "Sb", "Sb", "Al", "Al", "Sb", "Sb", "Ga", "Ga", "Sb", "Sb", "Al", "Al", "Al", "Si", "Cr", "Cr", "Si", "Si", "Si", "Cr", "Cr", "Cr", "Si", "Si", "Cr", "Si", "Si", "Cr", "Cr", "Cr", "Cr", "Si", "Si", "Si", "Si", "Cr", "Cr", "Cr", "Cr", "Si", "Si", "Si", "Si", "Cr", "Cr", "Cr", "Cr", "Si", "Si", "Si", "Si", "Cr", "Cr", "Cr", "Cr", "Si", "Si"], "cartesian_positions_angstrom": [[0.723, 7.143, -14.404], [0.722, 2.784, -14.407], [-1.392, 3.902, -14.359], [2.965, 3.9, -14.358], [2.333, 6.047, -13.144], [-2.026, 6.047, -13.146], [0.166, 4.934, -12.977], [0.167, 0.576, -12.98], [-0.116, 7.06, -12.038], [-0.116, 2.7, -12.039], [-2.257, 3.836, -12.01], [2.1, 3.836, -12.009], [2.16, 5.953, -10.677], [-2.198, 5.953, -10.678], [-0.006, 6.557, -9.24], [-0.006, 2.199, -9.24], [-0.001, 0.015, -7.685], [-0.001, 4.373, -7.685], [2.179, 4.358, -6.152], [-2.179, 4.358, -6.152], [2.179, 2.179, -4.608], [2.179, 6.537, -4.608], [0.0, 6.537, -3.064], [0.0, 2.179, -3.064], [0.0, 0.0, -1.532], [0.0, 4.358, -1.532], [2.179, 4.358, 0.0], [-2.179, 4.358, 0.0], [2.179, 2.179, 1.544], [2.179, 6.537, 1.544], [0.0, 6.537, 3.088], [0.0, 2.179, 3.088], [0.0, 0.0, 4.62], [0.0, 4.358, 4.62], [2.179, 4.358, 6.152], [-2.179, 4.358, 6.152], [2.198, 2.178, 7.678], [2.154, 6.538, 7.68], [-0.002, 2.196, 9.194], [-0.006, 6.564, 9.27], [0.007, 4.35, 10.753], [-0.018, 0.081, 10.785], [-2.179, 4.19, 12.322], [2.172, 4.193, 12.374], [-1.277, 6.393, 13.763], [1.336, 6.452, 13.801], [-0.012, 1.17, 13.876], [-0.022, 3.375, 15.05], [-2.244, 4.417, 15.088], [2.163, 4.426, 15.144], [-0.007, 7.8, 15.42], [-1.944, 2.238, 16.122], [-1.99, 6.512, 16.142], [0.204, 5.471, 16.156], [0.16, 1.223, 16.389], [0.866, 3.262, 17.46], [-1.335, 4.391, 17.536], [3.004, 4.347, 17.566], [0.946, 7.649, 17.612], [0.841, 5.493, 18.533], [0.868, 1.19, 18.639], [-1.314, 2.235, 18.617], [-1.223, 6.593, 18.616], [2.28, 4.366, 19.894], [-2.047, 4.35, 19.91], [0.175, 3.33, 19.952], [0.172, 7.71, 20.001], [-2.026, 6.49, 20.918], [-2.04, 2.123, 20.944], [0.075, 5.451, 20.977], [0.077, 1.126, 21.004], [0.923, 3.295, 22.265], [0.928, 7.666, 22.286], [-1.313, 4.311, 22.355], [3.039, 4.309, 22.344], [0.864, 5.532, 23.278], [0.869, 1.18, 23.295], [-1.254, 2.177, 23.36], [-1.244, 6.543, 23.353], [2.245, 4.371, 24.638], [-2.111, 4.366, 24.646], [0.139, 3.364, 24.7], [0.138, 7.724, 24.708], [-2.0, 6.496, 25.646], [-2.001, 2.137, 25.654], [0.116, 5.492, 25.731], [0.118, 1.14, 25.735], [0.912, 3.215, 27.014], [0.912, 7.575, 27.019], [-1.327, 4.303, 27.023], [3.031, 4.303, 27.02]]}, "structure_relaxed_in_r2scan": {"lattice_angstrom": [[4.358, 4.358, 0.0], [-4.358, 4.358, 0.0], [0.243, 2.5, 42.622]], "species": ["Si", "Si", "Cr", "Cr", "Cr", "Cr", "Si", "Si", "Cr", "Cr", "Si", "Si", "Al", "Al", "Sb", "Sb", "Ga", "Ga", "Sb", "Sb", "Al", "Al", "Sb", "Sb", "Ga", "Ga", "Sb", "Sb", "Al", "Al", "Sb", "Sb", "Ga", "Ga", "Sb", "Sb", "Al", "Al", "Sb", "Sb", "Ga", "Ga", "Sb", "Sb", "Al", "Al", "Al", "Si", "Cr", "Cr", "Si", "Si", "Si", "Cr", "Cr", "Cr", "Si", "Si", "Cr", "Si", "Si", "Cr", "Cr", "Cr", "Cr", "Si", "Si", "Si", "Si", "Cr", "Cr", "Cr", "Cr", "Si", "Si", "Si", "Si", "Cr", "Cr", "Cr", "Cr", "Si", "Si", "Si", "Si", "Cr", "Cr", "Cr", "Cr", "Si", "Si"], "cartesian_positions_angstrom": [[0.68, 7.389, -14.581], [0.678, 3.03, -14.585], [-1.426, 4.031, -14.409], [2.93, 4.028, -14.412], [2.183, 6.301, -13.217], [-2.174, 6.301, -13.216], [0.079, 5.195, -13.126], [0.074, 0.837, -13.125], [-0.148, 7.325, -12.018], [-0.147, 2.969, -12.02], [-2.353, 4.153, -12.065], [2.008, 4.154, -12.066], [2.124, 6.258, -10.71], [-2.234, 6.255, -10.708], [-0.054, 6.53, -9.193], [-0.055, 2.171, -9.194], [-0.002, -0.02, -7.672], [-0.002, 4.338, -7.673], [2.179, 4.358, -6.152], [-2.179, 4.358, -6.152], [2.179, 2.179, -4.608], [2.179, 6.537, -4.608], [0.0, 6.537, -3.064], [0.0, 2.179, -3.064], [0.0, 0.0, -1.532], [0.0, 4.358, -1.532], [2.179, 4.358, 0.0], [-2.179, 4.358, 0.0], [2.179, 2.179, 1.544], [2.179, 6.537, 1.544], [0.0, 6.537, 3.088], [0.0, 2.179, 3.088], [0.0, 0.0, 4.62], [0.0, 4.358, 4.62], [2.179, 4.358, 6.152], [-2.179, 4.358, 6.152], [2.189, 2.177, 7.684], [2.147, 6.538, 7.68], [-0.018, 2.205, 9.184], [-0.011, 6.606, 9.257], [-0.018, 4.379, 10.713], [-0.076, 0.109, 10.814], [-2.191, 4.038, 12.261], [2.107, 3.98, 12.319], [-1.168, 6.296, 13.684], [1.435, 6.353, 13.749], [0.06, 1.169, 13.798], [0.007, 3.355, 15.067], [-2.151, 4.381, 15.014], [2.261, 4.36, 15.025], [0.07, 7.782, 15.341], [-1.893, 2.166, 16.09], [-1.909, 6.464, 16.093], [0.227, 5.461, 16.184], [0.216, 1.214, 16.312], [0.97, 3.277, 17.429], [-1.277, 4.342, 17.519], [3.104, 4.333, 17.545], [1.007, 7.641, 17.515], [0.906, 5.531, 18.547], [0.911, 1.164, 18.593], [-1.189, 2.197, 18.609], [-1.201, 6.563, 18.599], [2.341, 4.359, 19.869], [-1.986, 4.352, 19.871], [0.249, 3.34, 19.956], [0.243, 7.704, 19.956], [-1.934, 6.484, 20.927], [-1.936, 2.124, 20.936], [0.174, 5.476, 20.99], [0.166, 1.119, 20.996], [1.004, 3.295, 22.258], [0.998, 7.66, 22.261], [-1.248, 4.308, 22.336], [3.102, 4.308, 22.33], [0.924, 5.523, 23.305], [0.926, 1.17, 23.309], [-1.185, 2.18, 23.383], [-1.182, 6.54, 23.385], [2.358, 4.363, 24.649], [-2.0, 4.363, 24.646], [0.255, 3.343, 24.708], [0.255, 7.702, 24.711], [-1.925, 6.486, 25.708], [-1.924, 2.129, 25.708], [0.175, 5.475, 25.742], [0.174, 1.117, 25.743], [1.014, 3.301, 27.032], [1.015, 7.66, 27.033], [-1.223, 4.283, 27.091], [3.135, 4.282, 27.089]]}}], "notes_on_the_results": {"notes": ["at electron barriers under 0.15 eV the Fermi level is inside r²SCAN's own conduction band, whose electrons may hold the barrier up", "the search could add or remove atoms at the chemical potentials given, as if from a reservoir, and the interface energy includes what that gained; had the two crystals been their only source, with pure elements left over or the alloy's proportions shifted, the same cells would give 1.53 J/m², or less if those elements reacted in turn", "along (001) this ordered alloy is a stack of pure planes, and the search tried only three of each face's four endings, so which parent compound's layer meets the contact, and a surplus of up to a plane, may come from that limit or from only a slight preference", "the learned potential has no spin; in r²SCAN the moments were started parallel, and some may have turned over; no other start was tried, though another order may lie lower, and the real crystal may be antiferromagnetic or nonmagnetic"]}, "run_times": ["structure search with the learned potential PET-MAD (91 atoms): 595 s on 16 vCPUs (AMD EPYC).", "r²SCAN relaxation in our DFT code (91 atoms): 2,431 s on 16 vCPUs (AMD EPYC).", "r²SCAN single point in our DFT code (91 atoms): 1,196 s on 16 vCPUs (AMD EPYC).", "r²SCAN relaxation of the bulk contact, strained and unstrained, in our DFT code (8 atoms): 1,212 s on 4 vCPUs (Intel Xeon)."]}